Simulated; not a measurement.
{"formula": "MgZnF4", "space_group": "Pnc2", "property": "electronic permittivity and Born charges", "method": {"name": "HSE06 perturbation theory, with the ions held, on the structure from r²SCAN", "program": "dft", "known_error": "In our tests of HSE06 on 19 crystals without moments, the electronic permittivity was typically 2% from the measured one, and at worst 35% too low."}, "notes": ["The indices and the reflectance, at normal incidence, hold well below the gap and above the vibrations, and the polarisability is by Clausius and Mossotti's relation. A single permittivity is a mean over directions, and the single index and the reflectance follow from the mean electronic permittivity. The principal indices are listed lowest first, and the birefringence is their spread.", "Tensors have x along a and y in the plane of a and b, and a Born tensor is that of the atom at its site's listed position, with a row for each direction of the field. An element's sites are numbered in the structure's order.", "The structure's stability wasn't tested in HSE06.", "The remaining notes are on the crystal's structure and ground state.", "The gap of a halide in r²SCAN is typically 25 to 35% too narrow, by our tests."], "structure": {"cell": {"a": 5.096, "b": 4.63, "c": 5.606}, "sites": [["Mg", "2a", 0, 0, 0], ["Zn", "2b", 0.5, 0, 0.3183], ["F", "4c", 0.1631, 0.2331, 0.2685], ["F", "4c", 0.3268, 0.7276, 0.5407]], "relaxed_in": "r²SCAN", "starting_structure": "a calculated one from the Alexandria database"}, "values": {"electronic_permittivity": 2.12, "refractive_index": 1.46, "principal_refractive_indices": [1.451, 1.458, 1.461], "birefringence": 0.011, "reflectance_below_the_gap": 0.035, "electronic_polarisability_Å3_per_formula_unit": 4.3, "electronic_permittivity_tensor": [[2.13, 0, 0], [0, 2.1, 0], [0, 0, 2.13]], "born_charges_e": [{"site": "Mg", "mean": 2.08, "tensor": [[2.2, 0.06, 0], [0.01, 2.01, 0], [0, 0, 2.03]]}, {"site": "Zn", "mean": 2.25, "tensor": [[2.21, 0, 0], [0.1, 2.23, 0], [0, 0, 2.29]]}, {"site": "F1", "mean": -1.07, "tensor": [[-1.16, 0.18, -0.04], [0.2, -1.04, -0.16], [-0.02, -0.17, -1.0]]}, {"site": "F2", "mean": -1.09, "tensor": [[-1.04, -0.13, -0.02], [-0.13, -1.08, 0.32], [0.01, 0.34, -1.16]]}]}, "measured": ["Measured on MgZnF4 (phase not stated): refractive index 1.41 (single crystal, at 589 nm, along c).", "Measured on MgZnF4 (phase not stated): refractive index 1.4 (single crystal, at 589 nm, in the basal plane)."], "ground_state": {"method": "r²SCAN", "program": "dft", "energy_above_hull_meV_per_atom": 6, "magnetic_order": "none"}, "run_times": {"this_property": ["HSE06 single point (12 atoms, 24 k-points): 9 s on 16 vCPUs (AMD EPYC).", "HSE06 DFPT permittivity and Born charges with their ground state (12 atoms, 24 k-points, further k-points of its own for the field's response): 25 s on 16 vCPUs (AMD EPYC).", "Together these used 9.1 vCPU-minutes."]}}